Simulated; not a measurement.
{"formula": "Pd14CuTe", "space_group": "Amm2", "property": "Bader charges", "method": {"name": "r²SCAN, with Bader's analysis of the density", "program": "our DFT code", "known_error": "In our tests on over 100 crystals, our DFT code's and VASP's mean charges of an element differed by 0.01 e in the median, and by about 0.3 e at most, in perchlorates, where our DFT code's match a calculation with all the electrons."}, "notes": ["Sites are numbered by element in the order of the structure's list, and are given only where an element's atoms differ by 0.05 e or more.", "A Bader charge is not an oxidation state: in a salt it's usually smaller, and in an alloy it also counts how the atoms share the space.", "Our own script averages the atoms' charges, and gives any maximum of the density on a bond between two like atoms of a non-metal or metalloid to those atoms.", "Electrons between the atoms, as in an electride, count as an atom's unless the density has a maximum there.", "The values leave out spin–orbit coupling."], "caution": "The crystal's structure or ground state is in some doubt; see the notes after the results.", "structure": {"cell": {"a": 9.067, "b": 5.647, "c": 9.466}, "sites": [["Pd", "2a", 0, 0, 0], ["Pd", "2a", 0, 0, 0.4971], ["Pd", "4c", 0.2435, 0, 0.6733], ["Pd", "4c", 0.2497, 0, 0.1773], ["Pd", "4d", 0, 0.2493, 0.25], ["Pd", "4e", 0.5, 0.2476, 0.6128], ["Pd", "8f", 0.2565, 0.2487, 0.4248], ["Cu", "2b", 0.5, 0, 0.3564], ["Te", "2b", 0.5, 0, 0.8598]], "relaxed_in": "r²SCAN", "starting_structure": "a calculated one from the Alexandria database"}, "values": {"mean_charges_e": {"Pd": -0.05, "Cu": 0.3, "Te": 0.45}, "charges_of_unlike_sites_e": {"Pd1": -0.01, "Pd2": -0.04, "Pd3": -0.03, "Pd4": -0.05, "Pd5": -0.01, "Pd6": -0.11, "Pd7": -0.07}, "mean_basin_volumes_Å3": {"Pd": 15.2, "Cu": 11.3, "Te": 17.5}}, "ground_state": {"method": "r²SCAN", "program": "our DFT code", "energy_above_hull_meV_per_atom": 35, "magnetic_order": "ferromagnetic", "kind_of_order_is_decided_in_this_method": false}, "notes_on_the_results": {"notes": ["The remaining notes are on the crystal's structure and ground state.", "The magnetic order is undecided, since the lowest states are too close to rank with confidence. DFT often gives a metal weak moments that the real one lacks, so this one's may not be real."]}, "run_times": {"this_property": ["Our DFT code, r²SCAN single point with Bader charges (16 atoms, 960 k-points, spin-polarised): 5.8 min on 16 vCPUs (Intel Xeon)."]}}